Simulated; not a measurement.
{"formula": "Ta2Co3Ir3", "space_group": "Pmmm", "property": "magnetocrystalline anisotropy and orbital moments", "method": {"name": "r²SCAN with spin–orbit coupling, in the projected form, by second variation, summed by tetrahedra", "program": "dft", "known_error": "On 20 ferromagnetic metals in our tests, given their measured structures and orders, it had the measured easy direction for 16 and the anisotropy constant within a factor of two for 10, but another order can reverse its sign. r²SCAN has no unique form for spins that can tilt. On 60 random magnets with small cells, in the DFT code but with smearing, older PAW data and coarser k-meshes, the spin–orbit part in its multicollinear form, which we trust less, differed from the projected form's by a median of 21%, and had the other sign for 6. In the projected form, second variation came within 10% of self-consistent runs for 56 of the 58 of those that had both."}, "notes": ["With so heavy an element, second variation can be a third off a self-consistent result.", "The anisotropy is for 0 K, and includes the dipolar energy. We haven't tested the orbital moments against measurements.", "The remaining notes are on the crystal's structure and ground state.", "r²SCAN puts the magnetic metals Cr, Fe and Co too low in energy beside many of their compounds, so one that has been made can seem unstable, most of all where that element is among its competing phases.", "r²SCAN can give a metal moments that are too large, or that the real one lacks, and can choose the wrong order."], "values": {"anisotropy_constant_MJ_per_m3": 1.12, "anisotropy_energy_meV_per_magnetic_atom": 0.25, "easy_axis": "a", "hard_axis": "c", "direction_is_clear_of_the_k_point_error": true, "orbital_moments_μB": {"spins along a": {"Ta": -0.008, "Co1": 0.046, "Co2": 0.045, "Ir2": 0.013}, "spins along b": {"Ta": -0.006, "Co1": 0.066, "Co2": 0.048, "Ir2": 0.016}}}, "structure": {"cell": {"a": 3.807, "b": 3.829, "c": 7.468}, "sites": [["Ta", "2q", 0, 0, 0.244], ["Co", "1b", 0.5, 0, 0], ["Co", "2t", 0.5, 0.5, 0.2467], ["Ir", "1d", 0.5, 0, 0.5], ["Ir", "1e", 0, 0.5, 0], ["Ir", "1g", 0, 0.5, 0.5]], "relaxed_in": "r²SCAN", "starting_structure": "a calculated one from the Alexandria database"}, "ground_state": {"method": "r²SCAN", "program": "dft", "energy_above_hull_meV_per_atom": 20, "magnetic_order": "antiferromagnetic"}, "notes_on_the_results": {"notes": ["In the calculated order, spins are parallel out to 3.68 Å, and opposed in all of the Co2–Co2 pairs at 3.78 Å and in none of the Co1–Co1 pairs at 3.81 Å. An element's sites are numbered as they come in the structure. The real crystal's pattern can be another.", "Spin–orbit coupling is added to the collinear state by second variation. In r²SCAN the spin moments within atomic spheres are Ta ±0.14, Co1 ±1.20, Co2 ±1.37, Ir2 ±0.09 μB.", "The easiest direction is a. Spins along b cost 0.254 meV per magnetic atom more, and along c, the hardest, 0.480. The barrier between the first two is K = 1.12 MJ/m³, to within about 0.12 from the k-points and how they are summed.", "In meV per magnetic atom, the energy along b less that along a is made of +0.276 from spin–orbit coupling in second variation with smearing, −0.015 from removing the smearing and −0.007 from the dipolar fields between the atoms (without a sample's shape). Half the change in each element's spin–orbit energy is Ta +0.451, Co −0.290, Ir −0.001. That splits what two elements cause together equally between them, and would add up to the first part if second order were exact. Here the shares add up to +0.160, which is far from it, so they are at best a rough guide to which element causes the anisotropy.", "Orbital moments are means over a site's atoms, projected on orthogonalised (Löwdin) atomic orbitals, in second variation, and positive where parallel to the atom's spin.", "The dipolar part is summed over the spin density of the run without spin–orbit coupling. It leaves out each atom's field on itself, taking an atom to be all the points that lie nearest to it.", "In its projected form, r²SCAN sees the spin density only along the direction that is being tested, so a tilt of the spins away from that direction has no exchange field.", "By the DFT code's own check, second variation's spin–orbit part may be off even in sign, through terms of higher order in the coupling or too coarse a k-mesh.", "The finest k-mesh has 5,400 points. The directions' energies are summed on it by tetrahedra, which have no smearing but converge more slowly with the k-mesh. The density, the spin and orbital moments and the elements' shares have a Gaussian smearing of 0.1 eV. The PAW data and the cutoff, of 627 eV, are the defaults of the DFT code."]}, "run_times": {"this_property": ["r²SCAN single point (16 atoms, 200 k-points, spin-polarised): 61 s on 8 vCPUs (Intel Xeon).", "NumPy and SciPy, dipolar sum over the spin density: 8 s on 8 vCPUs (Intel Xeon).", "r²SCAN single point with force-theorem magnetic anisotropy, continued from the converged state, 2 runs (16 atoms, 200 k-points, spin-polarised): 9.7 min (1,600-point k-mesh for the non-self-consistent bands) and 22 min (5,400-point k-mesh for the non-self-consistent bands) on 8 vCPUs (Intel Xeon).", "Together these used 4.4 vCPU-hours."]}}